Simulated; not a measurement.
{"material": "amorphous Si oxynitride with 77% N", "nominal_atomic_percent": {"N": 45.49, "O": 13.59, "Si": 40.92}, "how_its_cells_were_made": "The learned potential PET-MAD-S 1.6 cooled 6 melts of about 99 atoms (starting temperature 4000 to 4200 K) at 87 to 93 K/ps, with its pressure corrected to DFT's, to 45% of their starting temperature, and then to 300 K in a few ps. VASP, in r²SCAN+rVV10 without spin, then relaxed each glass's atoms and volume at 0 K. Springs kept the hot anions from pairing. So fast a quench leaves more disorder than a real glass has, and the composition may really crystallise or unmix.", "cell": "Number 1 of 6. One cell's values scatter about the glass's.", "atoms_in_the_cell": {"N": 46, "O": 13, "Si": 41}, "structure": {"method": "A learned potential's quench, last relaxed in r²SCAN+rVV10 by our DFT code.", "cubic_cell_side_angstrom": 10.463, "positions_angstrom": {"N": [[1.39, 6.28, 8.69], [4.52, 0.99, 8.84], [1.89, 0.62, 9.9], [7.92, 1.59, 5.51], [1.21, 0.84, 5.89], [6.37, 3.9, 5.37], [8.71, 5.39, 7.3], [3.36, 1.67, 2.2], [8.78, 8.9, 1.65], [3.73, 2.0, 5.13], [9.48, 10.41, 9.81], [9.91, 9.89, 4.19], [3.94, 5.78, 9.31], [5.85, 8.91, 2.4], [9.15, 7.69, 9.12], [0.61, 0.15, 1.67], [9.27, 4.73, 9.56], [3.23, 8.68, 8.97], [9.84, 2.6, 7.36], [0.73, 7.91, 2.49], [4.04, 4.49, 1.49], [2.94, 7.14, 6.72], [3.75, 10.01, 6.66], [5.23, 8.14, 5.32], [8.28, 5.77, 4.29], [3.14, 9.46, 1.25], [2.39, 2.1, 7.56], [7.99, 7.69, 6.41], [5.48, 2.36, 0.47], [9.86, 2.26, 0.11], [7.13, 9.13, 10.33], [7.56, 0.88, 1.3], [5.73, 8.58, 8.09], [5.8, 5.99, 7.16], [5.84, 3.76, 8.4], [3.54, 7.02, 2.56], [1.92, 8.62, 5.12], [7.48, 1.63, 8.77], [5.87, 1.94, 3.27], [2.92, 3.18, 10.17], [0.27, 8.33, 7.31], [6.82, 6.35, 9.57], [0.17, 6.28, 5.55], [7.61, 3.57, 3.19], [8.73, 10.25, 6.87], [1.58, 3.77, 5.69]], "O": [[5.79, 5.78, 3.2], [4.95, 7.74, 0.29], [4.56, 10.27, 4.1], [1.88, 5.84, 0.83], [1.55, 5.47, 3.39], [10.11, 3.88, 4.2], [7.28, 9.73, 4.38], [7.66, 3.36, 0.68], [2.13, 0.14, 3.66], [3.78, 4.55, 4.13], [9.61, 4.73, 1.77], [3.98, 4.18, 6.66], [0.89, 8.59, 10.13]], "Si": [[8.92, 6.31, 5.8], [5.56, 4.36, 6.77], [0.33, 0.8, 0.13], [0.81, 4.91, 4.7], [8.84, 8.93, 10.39], [3.04, 4.94, 0.11], [6.73, 2.35, 1.71], [0.97, 2.38, 6.6], [2.94, 6.92, 8.43], [5.77, 9.21, 4.09], [4.34, 8.3, 1.69], [1.28, 7.46, 6.2], [3.95, 2.82, 1.07], [8.4, 1.43, 7.25], [6.95, 2.53, 4.48], [9.46, 4.09, 8.02], [2.34, 9.4, 10.19], [9.22, 3.77, 0.51], [9.02, 4.54, 3.26], [9.08, 8.67, 7.35], [0.48, 7.62, 8.88], [4.3, 1.36, 3.65], [2.9, 1.81, 9.12], [8.37, 6.1, 8.94], [1.78, 6.7, 2.29], [2.29, 0.28, 2.08], [4.4, 9.76, 8.21], [3.26, 3.64, 5.35], [6.81, 4.94, 4.08], [1.07, 10.07, 4.75], [2.93, 1.0, 6.32], [8.4, 1.24, 10.24], [10.24, 9.22, 2.49], [7.18, 9.62, 1.53], [8.54, 10.41, 5.11], [4.22, 5.46, 2.85], [3.52, 8.5, 5.8], [6.13, 7.97, 9.7], [5.54, 5.43, 8.84], [5.81, 2.19, 9.22], [6.18, 7.6, 6.69]]}}, "density": {"method": "The volume that VASP's r²SCAN+rVV10 gave after the learned potential's quench.", "known_error": "It was 4% from the measured density (root mean square) in 45 oxide glasses and dense films.", "g_per_cm3": 2.9}, "thermal_conductivity": {"method": "Calculated by the harmonic theory of Allen and Feldman, in r²SCAN+rVV10 without spin, by our plane-wave PAW DFT code. That relaxed the cell's atoms again at its volume, to 0.003 eV/Å, and found its force constants by perturbation theory, at 500 eV and Γ. They were interpolated to 4×4×4 wavevectors, with the long-ranged forces of the Born charges. A mode's diffusivity sums its couplings to the others by the heat flux, and we gave that sum's delta function a Gaussian's standard deviation of 1.8 meV, which is four spacings of the lower half of the modes. The modes have Bose–Einstein statistics, and the structure is frozen at every temperature. Anharmonicity, the long free paths of sound waves, any electrons' heat and a film's interfaces are left out.", "known_error": "It usually reads low, and it failed its check on films. For about 55 bulk oxide glasses at room temperature, it gave a median 0.8 of the measured value, and 0.65 to 1.1 for eight in ten. About a quarter of those were measured as diffusivities, which we multiplied by our own heat capacities. For 19 oxide and nitride films the median was 0.8 too, but that range was 0.5 to 1.6, and it predicted the changes between one laboratory's films no better than assuming none. In–Zn and In–Ga–Zn oxides read 0.45 to 0.75, and no oxide of Hf or Zr could be checked. Other temperatures are nearly unchecked, and the cold values can be much lower still, as Si₃N₄'s was at 100 K.", "cautions": ["Some of these results are doubtful; see the notes after them."], "at_300_k_w_per_m_k": 1.34, "along_x_y_and_z_at_300_k_w_per_m_k": [1.42, 1.26, 1.35], "by_temperature_w_per_m_k": {"100 K": 0.482, "150 K": 0.787, "200 K": 1.03, "250 K": 1.21, "300 K": 1.34, "400 K": 1.53, "500 K": 1.64, "600 K": 1.71}, "notes_on_the_results": {"cautions": ["In this cell, halving or doubling the Gaussian changes the value at 100 K by 16%."]}}, "dielectric_response": {"method": "Perturbation theory in r²SCAN+rVV10 by our DFT code, on a shifted 2×2×2 mesh, with the ions' part from the harmonic modes at Γ. One soft mode can dominate that part in a cell.", "known_error": "These weren't themselves checked against measurements. In 356 oxide cells both constants were a median 2% above those of a method in VASP, whose static constant erred by about 25% against measured oxides. That one was 1.6 to 1.8 times too high for five of nine films with much La or Zr, and only 0.4 to 0.6 of the four highest measured constants, those of Nb₂O₅, SrTa₂O₆, LaLuO₃ and a bismuth borate.", "electronic_dielectric_constant": 3.7, "static_dielectric_constant": 7.54, "mean_born_charges_e": {"N": -2.35, "O": -2.0, "Si": 3.27}}, "run_times": ["r²SCAN+rVV10 relaxation, perturbation theory with a field and Allen–Feldman sums in our DFT code (100 atoms): 331 s on 16 vCPUs (AMD EPYC)."]}